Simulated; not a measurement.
{"series": "Core levels of the products of the adsorption of the β-diketones on Si(100)-(2×1), with one H on each dimer atom", "what_changes": "the end groups", "about": "These values are gathered from the members' own records, and the series may have further members that aren't given here. A pair of members is compared in the methods that have both. The methods disagree on it if two put it in opposite orders, each by more than any stated margin, and it's otherwise too close to tell if one is within that margin. Signs are counted likewise. A percentage is null where the mean size is within the margin. Agreement between methods doesn't show that they're right.", "quantities": [{"quantity": "O 1s binding energy from the clean face's vacuum level, in eV", "methods_and_checks": ["Plane-wave PAW DFT in VASP 6.6.1, as the difference of total energies with and without a core hole, corrected on a surface for the hole's periodic images. Each functional takes the same structure, which r²SCAN+rVV10 in our DFT code relaxed, mostly from a learned potential's proposal. Each element's binding energies are tied to one measured line, so the functionals' agreement on their size shows little, and it's their changes between members that test them. The runs have a frozen core, and on our test molecules r²SCAN's 2p shifts of Al, Si, P and S were on average 6 to 7% larger than all-electron PySCF's, by up to 0.6 eV, and some metals' were off by as large a share or more. A small shift whose initial- and final-state parts nearly cancel can be off by a larger one. A member with unlike atoms of an element gives the sort that its note names. Unless the quantity names an element, that atom can be of another element from one member to the next, as the one that binds comes first. Outside metals each face has its own zero, its vacuum level, so a change of binding energy between faces includes that of their potentials, and spectra wouldn't show it as it stands. Members can differ in their site and coverage, and their own records have the known errors."], "members": [{"member": "Hacac", "note": "1s of O in C5H9O2, bonded to C, and to Si of the surface", "r²SCAN": 536.33, "HSE06": 536.28, "PBEsol": 536.41}, {"member": "Htfac", "note": "1s of O in C5H6F3O2, bonded to C, and to Si of the surface; its sort is unchecked against measurements", "r²SCAN": 536.85, "HSE06": 536.82, "PBEsol": 536.89}, {"member": "Hhfac", "note": "1s of O in C5H3F6O2, bonded to C, and to Si of the surface; its sort is unchecked against measurements", "r²SCAN": 537.05, "HSE06": 537.02, "PBEsol": 537.08}, {"member": "Hthd", "note": "1s of O in C11H21O2, bonded to C, and to Si of the surface; its sort is unchecked against measurements", "r²SCAN": 536.35, "HSE06": 536.3, "PBEsol": 536.44}], "agreement": {"margin": 0.1, "all methods": {"on_each_member's_sign": {"agree": 4, "disagree": 0}, "on_each_pair's_order": {"agree": 5, "disagree": 0, "too_close_to_tell": 1}}, "HSE06 against r²SCAN": {"on_each_member's_sign": {"agree": 4, "disagree": 0}, "on_each_pair's_order": {"agree": 5, "disagree": 0, "too_close_to_tell": 1}, "mean_difference": -0.04, "mean_absolute_difference_as_percent_of_the_mean_size": 0.0, "mean_absolute_difference_in_changes_between_members_as_percent_of_their_mean_size": 3.0}, "PBEsol against r²SCAN": {"on_each_member's_sign": {"agree": 4, "disagree": 0}, "on_each_pair's_order": {"agree": 5, "disagree": 0, "too_close_to_tell": 1}, "mean_difference": 0.06, "mean_absolute_difference_as_percent_of_the_mean_size": 0.0, "mean_absolute_difference_in_changes_between_members_as_percent_of_their_mean_size": 8.3}}}, {"quantity": "shift of the named atom's line from the free molecule's, in eV", "methods_and_checks": ["Plane-wave PAW DFT in VASP 6.6.1, as the difference of total energies with and without a core hole, corrected on a surface for the hole's periodic images. Each functional takes the same structure, which r²SCAN+rVV10 in our DFT code relaxed, mostly from a learned potential's proposal. Each element's binding energies are tied to one measured line, so the functionals' agreement on their size shows little, and it's their changes between members that test them. The runs have a frozen core, and on our test molecules r²SCAN's 2p shifts of Al, Si, P and S were on average 6 to 7% larger than all-electron PySCF's, by up to 0.6 eV, and some metals' were off by as large a share or more. A small shift whose initial- and final-state parts nearly cancel can be off by a larger one. A member with unlike atoms of an element gives the sort that its note names. Unless the quantity names an element, that atom can be of another element from one member to the next, as the one that binds comes first. Outside metals each face has its own zero, its vacuum level, so a change of binding energy between faces includes that of their potentials, and spectra wouldn't show it as it stands. Members can differ in their site and coverage, and their own records have the known errors."], "members": [{"member": "Hacac", "note": "1s of O in C5H9O2, bonded to C, and to Si of the surface; counted from free Hacac's O bonded to C", "HSE06": -0.91, "PBEsol": -0.91}, {"member": "Htfac", "note": "1s of O in C5H6F3O2, bonded to C, and to Si of the surface; counted from free Htfac's O bonded to C; its sort is unchecked against measurements", "PBEsol": -1.22}, {"member": "Hhfac", "note": "1s of O in C5H3F6O2, bonded to C, and to Si of the surface; counted from free Hhfac's O bonded to C; its sort is unchecked against measurements", "HSE06": -1.89, "PBEsol": -1.87}, {"member": "Hthd", "note": "1s of O in C11H21O2, bonded to C, and to Si of the surface; counted from free Hthd's O bonded to C; its sort is unchecked against measurements", "HSE06": -0.63, "PBEsol": -0.64}]}, {"quantity": "C 1s binding energy from the clean face's vacuum level, in eV", "methods_and_checks": ["Plane-wave PAW DFT in VASP 6.6.1, as the difference of total energies with and without a core hole, corrected on a surface for the hole's periodic images. Each functional takes the same structure, which r²SCAN+rVV10 in our DFT code relaxed, mostly from a learned potential's proposal. Each element's binding energies are tied to one measured line, so the functionals' agreement on their size shows little, and it's their changes between members that test them. The runs have a frozen core, and on our test molecules r²SCAN's 2p shifts of Al, Si, P and S were on average 6 to 7% larger than all-electron PySCF's, by up to 0.6 eV, and some metals' were off by as large a share or more. A small shift whose initial- and final-state parts nearly cancel can be off by a larger one. A member with unlike atoms of an element gives the sort that its note names. Unless the quantity names an element, that atom can be of another element from one member to the next, as the one that binds comes first. Outside metals each face has its own zero, its vacuum level, so a change of binding energy between faces includes that of their potentials, and spectra wouldn't show it as it stands. Members can differ in their site and coverage, and their own records have the known errors."], "members": [{"member": "Hacac", "note": "1s of C in C5H9O2, bonded to H, O and 2 C", "r²SCAN": 290.96, "HSE06": 291.02, "PBEsol": 290.93}, {"member": "Htfac", "note": "1s of C in C5H6F3O2, bonded to H, O and 2 C; its sort is unchecked against measurements", "r²SCAN": 291.73, "HSE06": 291.84, "PBEsol": 291.65}, {"member": "Hhfac", "note": "1s of C in C5H3F6O2, bonded to H, O and 2 C; its sort is unchecked against measurements", "r²SCAN": 291.99, "HSE06": 292.1, "PBEsol": 291.89}, {"member": "Hthd", "note": "1s of C in C11H21O2, bonded to H, O and 2 C; its sort is unchecked against measurements", "r²SCAN": 290.78, "HSE06": 290.86, "PBEsol": 290.78}], "agreement": {"margin": 0.1, "all methods": {"on_each_member's_sign": {"agree": 4, "disagree": 0}, "on_each_pair's_order": {"agree": 6, "disagree": 0}}, "HSE06 against r²SCAN": {"on_each_member's_sign": {"agree": 4, "disagree": 0}, "on_each_pair's_order": {"agree": 6, "disagree": 0}, "mean_difference": 0.09, "mean_absolute_difference_as_percent_of_the_mean_size": 0.0, "mean_absolute_difference_in_changes_between_members_as_percent_of_their_mean_size": 4.1}, "PBEsol against r²SCAN": {"on_each_member's_sign": {"agree": 4, "disagree": 0}, "on_each_pair's_order": {"agree": 6, "disagree": 0}, "mean_difference": -0.0525, "mean_absolute_difference_as_percent_of_the_mean_size": 0.0, "mean_absolute_difference_in_changes_between_members_as_percent_of_their_mean_size": 8.0}}}, {"quantity": "shift from the substrate's own line, of a surface atom that the species has changed, in eV", "methods_and_checks": ["Plane-wave PAW DFT in VASP 6.6.1, as the difference of total energies with and without a core hole, corrected on a surface for the hole's periodic images. Each functional takes the same structure, which r²SCAN+rVV10 in our DFT code relaxed, mostly from a learned potential's proposal. Each element's binding energies are tied to one measured line, so the functionals' agreement on their size shows little, and it's their changes between members that test them. The runs have a frozen core, and on our test molecules r²SCAN's 2p shifts of Al, Si, P and S were on average 6 to 7% larger than all-electron PySCF's, by up to 0.6 eV, and some metals' were off by as large a share or more. A small shift whose initial- and final-state parts nearly cancel can be off by a larger one. A member with unlike atoms of an element gives the sort that its note names. Unless the quantity names an element, that atom can be of another element from one member to the next, as the one that binds comes first. Outside metals each face has its own zero, its vacuum level, so a change of binding energy between faces includes that of their potentials, and spectra wouldn't show it as it stands. Members can differ in their site and coverage, and their own records have the known errors."], "members": [{"member": "Hacac", "note": "2p3/2 of surface Si bonded to 3 Si, and to O of the species", "r²SCAN": 0.89, "HSE06": 0.9, "PBEsol": 0.8}, {"member": "Htfac", "note": "2p3/2 of surface Si bonded to 3 Si, and to O of the species; its sort is unchecked against measurements", "r²SCAN": 0.98, "HSE06": 1.0}, {"member": "Hhfac", "note": "2p3/2 of surface Si bonded to 3 Si, and to O of the species; its sort is unchecked against measurements", "r²SCAN": 1.05, "HSE06": 1.07, "PBEsol": 0.94}, {"member": "Hthd", "note": "2p3/2 of surface Si bonded to 3 Si, and to O of the species; its sort is unchecked against measurements", "r²SCAN": 0.91, "HSE06": 0.92, "PBEsol": 0.83}]}, {"quantity": "F 1s binding energy from the clean face's vacuum level, in eV", "methods_and_checks": ["Plane-wave PAW DFT in VASP 6.6.1, as the difference of total energies with and without a core hole, corrected on a surface for the hole's periodic images. Each functional takes the same structure, which r²SCAN+rVV10 in our DFT code relaxed, mostly from a learned potential's proposal. Each element's binding energies are tied to one measured line, so the functionals' agreement on their size shows little, and it's their changes between members that test them. The runs have a frozen core, and on our test molecules r²SCAN's 2p shifts of Al, Si, P and S were on average 6 to 7% larger than all-electron PySCF's, by up to 0.6 eV, and some metals' were off by as large a share or more. A small shift whose initial- and final-state parts nearly cancel can be off by a larger one. A member with unlike atoms of an element gives the sort that its note names. Unless the quantity names an element, that atom can be of another element from one member to the next, as the one that binds comes first. Outside metals each face has its own zero, its vacuum level, so a change of binding energy between faces includes that of their potentials, and spectra wouldn't show it as it stands. Members can differ in their site and coverage, and their own records have the known errors."], "members": [{"member": "Htfac", "note": "1s of F in C5H6F3O2, bonded to C; its sort is unchecked against measurements", "r²SCAN": 692.27, "HSE06": 692.27, "PBEsol": 692.18}, {"member": "Hhfac", "note": "1s of F in C5H3F6O2, bonded to C; its sort is unchecked against measurements", "r²SCAN": 692.78, "HSE06": 692.79, "PBEsol": 692.73}], "agreement": {"margin": 0.1, "all methods": {"on_each_member's_sign": {"agree": 2, "disagree": 0}, "on_each_pair's_order": {"agree": 1, "disagree": 0}}, "HSE06 against r²SCAN": {"on_each_member's_sign": {"agree": 2, "disagree": 0}, "on_each_pair's_order": {"agree": 1, "disagree": 0}, "mean_difference": 0.005, "mean_absolute_difference_as_percent_of_the_mean_size": 0.0, "mean_absolute_difference_in_changes_between_members_as_percent_of_their_mean_size": 2.0}, "PBEsol against r²SCAN": {"on_each_member's_sign": {"agree": 2, "disagree": 0}, "on_each_pair's_order": {"agree": 1, "disagree": 0}, "mean_difference": -0.07, "mean_absolute_difference_as_percent_of_the_mean_size": 0.0, "mean_absolute_difference_in_changes_between_members_as_percent_of_their_mean_size": 7.8}}}]}